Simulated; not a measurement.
{"formula": "Ba4LaS5", "space_group": "I4/m", "property": "electric field gradients and quadrupole couplings", "method": {"name": "r²SCAN+rVV10", "program": "dft", "known_error": "In our tests on 74 crystals, 83 quadrupole couplings of various elements lay typically 10% from the measured ones, and within 25% four times in five, though small ones can be far off."}, "notes": ["The gradients are for atoms at rest. Vzz is the tensor's principal value of largest size. A coupling is the size of eQVzz/h, for the isotope's tabulated quadrupole moment Q (Stone, IAEA, INDC(NDS)-0833, 2021). A site's number counts its element's sites in the structure's order."], "caution": "Some of these results are doubtful; see the notes after them.", "values": {"sites": {"Ba": {"Vzz_1e21_V_per_m2": 4.19, "asymmetry": 0.08, "isotope": "137Ba", "quadrupole_coupling_size_MHz": 23.9, "highest_NQR_line_MHz": 12.0}, "La": {"Vzz_1e21_V_per_m2": 9.72, "asymmetry": 0.0, "Vzz_axis": "along c (towards a neighbouring S)", "isotope": "139La", "quadrupole_coupling_size_MHz": 48.4, "highest_NQR_line_MHz": 10.4}, "S1": {"Vzz_1e21_V_per_m2": 3.18, "asymmetry": 0.0, "isotope": "33S", "quadrupole_coupling_size_MHz": 5.34, "highest_NQR_line_MHz": 2.67}, "S2": {"Vzz_1e21_V_per_m2": 0.94, "asymmetry": 0.09, "isotope": "33S", "quadrupole_coupling_size_MHz": 1.58, "highest_NQR_line_MHz": 0.792}}}, "structure": {"cell": {"a": 9.897, "c": 6.265}, "sites": [["Ba", "8h", 0.1992, 0.4036, 0], ["La", "2a", 0, 0, 0], ["S", "2b", 0, 0, 0.5], ["S", "8h", 0.095, 0.7177, 0]], "relaxed_in": "r²SCAN+rVV10", "starting_structure": "a calculated one from the Alexandria database"}, "ground_state": {"method": "r²SCAN+rVV10", "program": "dft", "energy_above_hull_meV_per_atom": 32, "magnetic_order": "none"}, "notes_on_the_results": {"notes": ["At Ba, S1 and S2, a coarser mesh of k-points may change the gradient by up to a quarter, or by 0.04 × 10²¹ V/m² where it is small."]}, "run_times": {"this_property": ["r²SCAN+rVV10 single point with electric field gradients, 2 runs (10 atoms): 14 s (640 k-points) and 23 s (1,296 k-points) on 16 vCPUs (AMD EPYC)."]}}